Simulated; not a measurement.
{"formula": "LaPd2Zn10", "space_group": "Fmmm", "property": "plasma frequency and Fermi velocity", "method": {"name": "r²SCAN", "program": "The DFT code and BoltzTraP2 26.3.1", "known_error": "In our tests on 28 metals, its plasma frequencies missed the measured ones by 13% in the median and were mostly too high, most of all in the magnets Fe and FeSn, at 1.7 and 2.6 times the measured."}, "notes": ["BoltzTraP2 interpolated the bands from 3541 irreducible k-points. The sums over the Fermi surface are at 300 K, without spin–orbit coupling. The plasma frequency is Drude's, unscreened. All electrons are taken to have one mean free path λ, which isn't calculated. Correlations that make electrons heavier are left out."], "values": {"plasma_frequency_eV": 5.03, "rms_fermi_velocity_1e5_m_per_s": 5.94, "resistivity_times_mean_free_path_1e-16_ohm_m2": 12.7, "lowest_plasma_frequency_eV": 4.72, "highest_plasma_frequency_eV": 5.34, "resistivity_times_mean_free_path_along_best_axis_1e-16_ohm_m2": 12.1, "resistivity_times_mean_free_path_along_worst_axis_1e-16_ohm_m2": 13.4}, "structure": {"cell": {"a": 5.293, "b": 12.531, "c": 12.632}, "sites": [["La", "4a", 0, 0, 0], ["Pd", "8d", 0.25, 0, 0.25], ["Zn", "8e", 0.25, 0.25, 0], ["Zn", "16m", 0, 0.1129, 0.3868], ["Zn", "16m", 0, 0.1741, 0.1801]], "relaxed_in": "r²SCAN", "starting_structure": "a calculated one from the Alexandria database"}, "ground_state": {"method": "r²SCAN", "program": "dft", "energy_above_hull_meV_per_atom": 88, "magnetic_order": "none"}, "notes_on_the_results": {"notes": ["The plasma frequency is 5.34 eV along a, 5.02 along c and 4.72 along b, with a root mean square of 5.03. On their own k-mesh, these sums have 0.44 states per eV and atom at the Fermi level.", "The resistivity times λ is 12.1 × 10⁻¹⁶ Ω m² along a, 12.5 along c and 13.4 along b, with a harmonic mean of 12.7."]}, "run_times": {"this_property": ["r²SCAN single point with band energies, 11 runs (13 atoms, 256 k-points): from 11 s (bands at 200 k-points) to 62 s (bands at 1,181 k-points) on 16 vCPUs, summing to 5.6 min.", "BoltzTraP2, band interpolation and Boltzmann transport, 4 runs (13 atoms): from 6 s (6 bands, 71 irreducible k-points) to 20 s (7 bands, 1,323 irreducible k-points) on 4 vCPUs (AMD EPYC), summing to 47 s.", "BoltzTraP2, band interpolation and Boltzmann transport (13 atoms, 7 bands, 3,541 irreducible k-points): 44 s on 32 vCPUs (Intel Xeon).", "Together these used 1.9 vCPU-hours."]}}